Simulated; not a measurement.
{"material": "PdSn₃ on Si(001)", "family": "metallic compounds on silicon and germanium", "design": {"semiconductor": "Si", "face": "(001)", "contact": "PdSn3"}, "name": "PdSn₃ on Si(001)", "semiconductor": "Si", "semiconductor_face": "(001)", "contact": "PdSn3", "contact_structure": "relaxed from COD 1536193", "contact_space_group": "Cmce", "spin": "none, so any magnetic order is left out", "terminating_element": null, "segregated_element": null, "method": "Periodic cells of alternating semiconductor and contact, each with two interfaces and its own orientation of the contact, which takes the strain. The learned potential PET-MAD chose each cell's endings and arrangement. Our DFT code then relaxed all but the semiconductor's middle in r²SCAN (PAW, 480 eV). A barrier joins r²SCAN's Fermi level to the bulk's HSE06 band edges through the electrostatic potential in that middle, with spin–orbit coupling in the valence edge. It and the interface energy are means of the cell's two interfaces. The interface energy is against the bulk semiconductor and the strained contact, whose strain energy is the learned potential's, at the chemical potentials given, which are in the middle of any range that is left free, and against the pure element for any added atoms. That with no reservoir has each cell at the potentials that favour it least, of those that the two crystals allow. A relaxation has settled once its forces are under 0.12 eV/Å and the next step promises under 0.03 eV, or once they are under 0.35 eV/Å and two steps have gained under 0.03 eV.", "check_against_measurements": {"summary": "This method failed its comparison with measurements on such contacts. Against published barriers of 12 compound contacts on Si and Ge, half of them sputtered nitrides and most with one reading, it was 0.30 eV off (root mean square). The difference between two contacts was 0.36 eV off, which is worse than the 0.26 eV of predicting none, and had the right sign in only 7 of 18 pairs that differ by 0.2 eV or more. Three of the nitrides, including the worst miss, had an amorphous layer at the interface, which the calculation lacks, but it fails without them too. SiGe and interface energies are unchecked. So these values are this method's, and aren't known to be a real contact's.", "properties": {}}, "notes": ["every interface is clean and at 0 K; the search lets the outer 3 to 4 Å of each crystal mix, which for a reactive metal can take up most or all of the contact, as that may be only 11 Å thick", "the search is short and can miss the lowest arrangement, and the barriers have no image lowering or band bending", "the k-mesh is shifted to leave out the zone's centre, so states at a band's very edge aren't sampled; a negative barrier means that the Fermi level lies in the band, and its size is rough", "VASP supplied the band edges' small steps from the k-mesh to the true extrema, and the spin–orbit shift"], "caution": "Some of these results are doubtful; see the notes after them.", "electron_barrier_eV": 0.63, "hole_barrier_eV": 0.49, "hse06_band_gap_eV": 1.12, "interface_energy_J_per_m2": 0.58, "interface_energy_with_no_reservoir_J_per_m2": 0.95, "values_are": "means over the cells", "cells_without_a_result": 0, "barrier_standard_error_eV": 0.14, "barrier_standard_error_is": "from the 0.14 eV by which such a contact's cells usually scatter", "chemical_potentials_against_the_elements_eV": {"Si": 0.0, "Pd": -0.6, "Sn": -0.2}, "cells": [{"contact_face": "(100)", "contact_strains_percent": [-6.2, -6.9], "area_angstrom2": 74.0, "formula": "Pd18Si78Sn37", "electron_barrier_eV": 0.63, "hole_barrier_eV": 0.49, "interface_energy_J_per_m2": 0.58, "depth_of_the_deepest_atom_whose_bonding_differs_from_the_bulks_angstrom": 4.1, "k_mesh": [4, 4, 1], "largest_force_eV_per_angstrom": 0.102, "relaxation_settled": true, "thickest_mixed_layer_angstrom": 1.5, "contact_atoms": 55, "contact_atoms_over_3.6_angstrom_from_the_semiconductors": 36, "structure_from_the_learned_potential": {"lattice_angstrom": [[3.846, 7.693, 0.0], [-7.693, 3.846, 0.0], [-2.606, -1.801, 37.738]], "species": ["Sn", "Sn", "Sn", "Sn", "Sn", "Sn", "Sn", "Pd", "Pd", "Pd", "Sn", "Pd", "Sn", "Pd", "Sn", "Sn", "Sn", "Sn", "Si", "Si", "Si", "Si", "Si", "Si", "Si", "Si", "Si", "Si", "Si", "Si", "Si", "Si", "Si", "Si", "Si", "Si", "Si", "Si", "Si", "Si", "Si", "Si", "Si", "Si", "Si", "Si", "Si", "Si", "Si", "Si", "Si", "Si", "Si", "Si", "Si", "Si", "Si", "Si", "Si", "Si", "Si", "Si", "Si", "Si", "Si", "Si", "Si", "Si", "Si", "Si", "Si", "Si", "Si", "Si", "Si", "Si", "Si", "Si", "Si", "Si", "Si", "Si", "Si", "Si", "Si", "Si", "Si", "Si", "Si", "Si", "Si", "Si", "Si", "Pd", "Si", "Pd", "Si", "Pd", "Pd", "Si", "Pd", "Sn", "Sn", "Sn", "Sn", "Sn", "Sn", "Sn", "Sn", "Pd", "Pd", "Pd", "Pd", "Sn", "Sn", "Sn", "Sn", "Sn", "Sn", "Sn", "Sn", "Sn", "Sn", "Sn", "Sn", "Sn", "Sn", "Sn", "Sn", "Pd", "Pd", "Pd", "Pd"], "cartesian_positions_angstrom": [[-0.797, 1.356, -15.6], [1.174, 5.42, -15.585], [-4.644, 3.455, -15.487], [-1.61, 4.494, -15.386], [-4.448, 6.718, -15.274], [-3.499, 9.786, -15.264], [-0.338, 7.984, -15.069], [0.777, 3.028, -14.255], [-2.686, 2.364, -13.923], [1.987, 7.311, -13.673], [-2.43, 7.626, -12.946], [-4.57, 6.003, -12.522], [1.837, 4.753, -12.428], [-3.513, 9.978, -12.38], [0.159, 1.206, -12.366], [-2.072, 4.588, -12.35], [-4.824, 3.266, -12.236], [0.215, 7.47, -11.7], [-3.906, 6.487, -10.217], [-3.786, 8.984, -10.181], [0.055, 5.088, -10.162], [-0.016, 9.602, -10.167], [0.0, 2.598, -10.092], [-1.957, 5.78, -8.95], [1.981, 5.657, -8.854], [-5.761, 5.888, -8.844], [-1.92, 2.016, -8.866], [-1.925, 9.532, -8.827], [1.949, 7.685, -7.587], [-5.793, 3.859, -7.573], [-1.996, 3.904, -7.481], [-1.854, 7.639, -7.466], [1.936, 3.853, -7.366], [0.063, 7.683, -6.13], [-3.905, 3.856, -6.13], [-3.795, 7.68, -6.095], [-7.694, 3.85, -6.165], [-0.043, 3.859, -6.109], [0.0, 9.616, -4.76], [-3.846, 5.77, -4.76], [-3.846, 9.616, -4.76], [0.0, 1.923, -4.76], [0.0, 5.77, -4.76], [1.923, 5.77, -3.4], [-1.923, 1.923, -3.4], [-1.923, 5.77, -3.4], [-1.923, 9.616, -3.4], [-5.77, 5.77, -3.4], [1.923, 7.693, -2.04], [-1.923, 3.846, -2.04], [-1.923, 7.693, -2.04], [-5.77, 3.846, -2.04], [-5.77, 7.693, -2.04], [-3.846, 7.693, -0.68], [-7.693, 3.846, -0.68], [0.0, 3.846, -0.68], [0.0, 7.693, -0.68], [-3.846, 3.846, -0.68], [-3.846, 9.616, 0.68], [0.0, 1.923, 0.68], [0.0, 5.77, 0.68], [0.0, 9.616, 0.68], [-3.846, 5.77, 0.68], [-1.923, 5.77, 2.04], [-1.923, 9.616, 2.04], [-5.77, 5.77, 2.04], [1.923, 5.77, 2.04], [-1.923, 1.923, 2.04], [-1.923, 7.693, 3.4], [-5.77, 3.846, 3.4], [-5.77, 7.693, 3.4], [1.923, 7.693, 3.4], [-1.923, 3.846, 3.4], [0.0, 3.846, 4.76], [0.0, 7.693, 4.76], [-3.846, 3.846, 4.76], [-3.846, 7.693, 4.76], [-3.846, 11.539, 4.76], [-0.063, 5.77, 6.123], [0.023, 9.61, 6.096], [-3.814, 5.771, 6.151], [-3.9, 9.623, 6.098], [0.063, 1.917, 6.147], [1.862, 5.777, 7.443], [-1.891, 1.92, 7.457], [-1.945, 9.599, 7.409], [-5.713, 5.672, 7.556], [-1.935, 5.821, 7.577], [-5.546, 7.717, 8.824], [-2.028, 3.831, 8.891], [1.854, 7.664, 8.893], [-1.941, 7.817, 8.936], [-5.581, 3.668, 8.936], [-3.786, 1.882, 9.1], [-3.846, 11.195, 10.154], [-6.196, 5.656, 10.124], [-0.122, 3.525, 10.227], [-3.934, 8.662, 10.326], [-0.005, 7.214, 10.415], [1.323, 5.319, 10.658], [-3.784, 4.197, 10.521], [-2.59, 6.465, 11.274], [0.281, 9.536, 12.019], [-0.66, 0.631, 12.65], [-2.81, 9.544, 12.734], [-1.128, 3.743, 12.779], [-5.383, 7.908, 12.812], [-5.234, 4.786, 12.726], [0.202, 6.516, 13.056], [0.754, 2.373, 14.407], [2.667, 6.28, 14.458], [-3.206, 4.248, 14.488], [-1.099, 8.359, 14.513], [-1.455, 2.875, 16.01], [-3.366, 8.644, 16.013], [-7.415, 4.116, 16.117], [-1.677, 6.065, 15.921], [1.122, 4.603, 16.022], [-4.637, 2.73, 16.173], [-4.761, 5.818, 16.103], [1.038, 7.8, 16.085], [-1.726, 3.643, 18.895], [-3.644, 9.423, 18.877], [0.006, 1.049, 19.006], [-1.863, 6.756, 18.951], [-0.525, 9.559, 18.983], [1.468, 3.77, 18.846], [1.322, 6.983, 18.922], [-4.495, 5.058, 19.028], [-0.099, 5.252, 20.433], [-6.037, 3.385, 20.49], [-2.219, 1.489, 20.571], [-4.068, 7.3, 20.483]]}, "structure_relaxed_in_r2scan": {"lattice_angstrom": [[3.846, 7.693, 0.0], [-7.693, 3.846, 0.0], [-2.576, -1.864, 37.786]], "species": ["Sn", "Sn", "Sn", "Sn", "Sn", "Sn", "Sn", "Pd", "Pd", "Pd", "Sn", "Pd", "Sn", "Pd", "Sn", "Sn", "Sn", "Sn", "Si", "Si", "Si", "Si", "Si", "Si", "Si", "Si", "Si", "Si", "Si", "Si", "Si", "Si", "Si", "Si", "Si", "Si", "Si", "Si", "Si", "Si", "Si", "Si", "Si", "Si", "Si", "Si", "Si", "Si", "Si", "Si", "Si", "Si", "Si", "Si", "Si", "Si", "Si", "Si", "Si", "Si", "Si", "Si", "Si", "Si", "Si", "Si", "Si", "Si", "Si", "Si", "Si", "Si", "Si", "Si", "Si", "Si", "Si", "Si", "Si", "Si", "Si", "Si", "Si", "Si", "Si", "Si", "Si", "Si", "Si", "Si", "Si", "Si", "Si", "Pd", "Si", "Pd", "Si", "Pd", "Pd", "Si", "Pd", "Sn", "Sn", "Sn", "Sn", "Sn", "Sn", "Sn", "Sn", "Pd", "Pd", "Pd", "Pd", "Sn", "Sn", "Sn", "Sn", "Sn", "Sn", "Sn", "Sn", "Sn", "Sn", "Sn", "Sn", "Sn", "Sn", "Sn", "Sn", "Pd", "Pd", "Pd", "Pd"], "cartesian_positions_angstrom": [[-0.715, 1.37, -15.527], [1.221, 5.43, -15.535], [-4.669, 3.555, -15.46], [-1.614, 4.546, -15.391], [-4.391, 6.709, -15.234], [-3.484, 9.761, -15.252], [-0.268, 8.036, -15.124], [0.829, 3.079, -14.217], [-2.698, 2.413, -13.973], [1.998, 7.362, -13.594], [-2.387, 7.597, -13.006], [-4.566, 5.998, -12.491], [1.868, 4.806, -12.411], [-3.469, 9.962, -12.396], [0.194, 1.2, -12.364], [-2.127, 4.598, -12.328], [-4.819, 3.261, -12.223], [0.172, 7.415, -11.665], [-3.904, 6.487, -10.194], [-3.802, 8.965, -10.176], [0.044, 5.04, -10.103], [-0.047, 9.547, -10.149], [-0.009, 2.565, -10.08], [-1.965, 5.763, -8.934], [1.974, 5.658, -8.839], [-5.765, 5.874, -8.836], [-1.933, 1.994, -8.861], [-1.952, 9.527, -8.809], [1.943, 7.679, -7.571], [-5.8, 3.855, -7.562], [-2.008, 3.885, -7.479], [-1.868, 7.628, -7.457], [1.937, 3.843, -7.361], [0.054, 7.684, -6.132], [-3.909, 3.853, -6.126], [-3.801, 7.678, -6.09], [-7.699, 3.852, -6.157], [-0.05, 3.857, -6.114], [0.0, 9.616, -4.76], [-3.846, 5.77, -4.76], [-3.846, 9.616, -4.76], [0.0, 1.923, -4.76], [0.0, 5.77, -4.76], [1.923, 5.77, -3.4], [-1.923, 1.923, -3.4], [-1.923, 5.77, -3.4], [-1.923, 9.616, -3.4], [-5.77, 5.77, -3.4], [1.923, 7.693, -2.04], [-1.923, 3.846, -2.04], [-1.923, 7.693, -2.04], [-5.77, 3.846, -2.04], [-5.77, 7.693, -2.04], [-3.846, 7.693, -0.68], [-7.693, 3.846, -0.68], [0.0, 3.846, -0.68], [0.0, 7.693, -0.68], [-3.846, 3.846, -0.68], [-3.846, 9.616, 0.68], [0.0, 1.923, 0.68], [0.0, 5.77, 0.68], [0.0, 9.616, 0.68], [-3.846, 5.77, 0.68], [-1.923, 5.77, 2.04], [-1.923, 9.616, 2.04], [-5.77, 5.77, 2.04], [1.923, 5.77, 2.04], [-1.923, 1.923, 2.04], [-1.923, 7.693, 3.4], [-5.77, 3.846, 3.4], [-5.77, 7.693, 3.4], [1.923, 7.693, 3.4], [-1.923, 3.846, 3.4], [0.0, 3.846, 4.76], [0.0, 7.693, 4.76], [-3.846, 3.846, 4.76], [-3.846, 7.693, 4.76], [-3.846, 11.539, 4.76], [-0.055, 5.772, 6.118], [0.023, 9.611, 6.076], [-3.804, 5.769, 6.139], [-3.879, 9.624, 6.1], [0.058, 1.918, 6.152], [1.874, 5.79, 7.426], [-1.906, 1.918, 7.45], [-1.919, 9.603, 7.422], [-5.696, 5.687, 7.538], [-1.927, 5.809, 7.573], [-5.537, 7.732, 8.783], [-2.025, 3.817, 8.88], [1.863, 7.666, 8.875], [-1.921, 7.788, 8.926], [-5.56, 3.706, 8.925], [-3.796, 1.88, 9.157], [-3.838, 11.226, 10.151], [-6.188, 5.702, 10.114], [-0.155, 3.561, 10.278], [-3.895, 8.699, 10.236], [-0.007, 7.141, 10.379], [1.384, 5.286, 10.683], [-3.764, 4.204, 10.568], [-2.655, 6.528, 11.325], [0.304, 9.489, 11.997], [-0.698, 0.615, 12.635], [-2.842, 9.536, 12.701], [-1.172, 3.712, 12.823], [-5.36, 7.822, 12.801], [-5.33, 4.728, 12.703], [0.182, 6.494, 13.058], [0.752, 2.344, 14.419], [2.644, 6.222, 14.419], [-3.27, 4.26, 14.473], [-1.055, 8.426, 14.444], [-1.487, 2.894, 16.015], [-3.362, 8.638, 16.002], [-7.423, 4.097, 16.119], [-1.686, 6.107, 15.875], [1.08, 4.589, 16.034], [-4.687, 2.739, 16.184], [-4.752, 5.826, 16.132], [1.071, 7.826, 16.043], [-1.764, 3.672, 18.967], [-3.693, 9.448, 18.91], [0.016, 1.065, 19.042], [-1.847, 6.782, 18.992], [-0.544, 9.529, 19.015], [1.412, 3.766, 18.902], [1.32, 6.977, 18.962], [-4.461, 5.083, 19.092], [-0.131, 5.273, 20.532], [-6.01, 3.378, 20.516], [-2.229, 1.483, 20.624], [-4.083, 7.333, 20.55]]}}], "notes_on_the_results": {"notes": ["in its cell the two crystals have mixed, so the interface isn't abrupt: the barrier there is that of the mixed layer found, and not of the contact's own crystal and face, and the interface energy includes the heat of that reaction, as far as this thin cell and short search let it go", "the search could add or remove atoms at the chemical potentials given, as if from a reservoir, and the interface energy includes what that gained; had the two crystals been their only source, with pure elements left over, the same cells would give 0.95 J/m², or less if those elements reacted in turn"]}, "run_times": ["structure search with the learned potential PET-MAD (133 atoms): 424 s on 16 vCPUs (Intel Xeon).", "r²SCAN relaxation in our DFT code (133 atoms): 140 s on 16 vCPUs (AMD EPYC).", "r²SCAN single point in our DFT code (133 atoms): 608 s on 16 vCPUs (AMD EPYC)."]}